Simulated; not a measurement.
{"what": "Modifying a surface, as before an etch: added F, on bare HfN(100)", "coverage": "1 F atom in the cell, which is 1.2 per nm², or 1/8 for each (1×1) cell of the unreconstructed face", "series": "The coverage changes, through 1, 2, 4, 6, 8, 12, 16 and 24 in the cell.", "method": "Plane-wave PAW DFT in our DFT code, with a smooth cutoff centred on 570 eV, a shifted 4×4 mesh, a dipole correction, and Gaussian smearing of 0.2 eV, extrapolated to zero. Slabs and gases were relaxed in r²SCAN+rVV10. RPBE and rev-vdW-DF2 are single points on the r²SCAN+rVV10 structures and lattice, and of those only rev-vdW-DF2 has dispersion. The cell keeps the untreated lattice, so a modified layer can be strained. Energies have no zero-point, thermal or spin–orbit terms, and none is a barrier. Each slab's energy had a search for lower electronic states, spin-polarised ones included. Each gas is the lowest of a few shapes, in each functional's own lowest spin, which needn't be the measured ground state.", "starting_surface": "Hf₃₂N₃₂, over 81.5 Å². The slab was cut from the bulk crystal, with 4 atomic layers. The lowest 2 are held at the bulk's places.", "search": "Basin hopping with short anneals, on the learned potentials PET-MAD-XS and PET-MAD-S (1.6), which have no spin, tried 5,960 structures, with the added atoms on the surface, in its bonds and beneath it. The lowest structures with other added elements were also tried here, first on a learned potential. The surface's own atoms could move, but none was added or lost. A structure didn't count if a molecule had come off, if two like added atoms had bonded, if one lay among the held atoms, or if it stood over 6 Å above the starting top. DFT calculated 1 of them and relaxed 1, with PET-MAD-S choosing the optimiser's steps. DFT ranked them without spin, apart from the few that had a search for lower states. The lowest in this cell needn't be the real surface's form, nor one that it can reach.", "known_errors": "This surface's values haven't been checked against measurements. On elemental metals, r²SCAN+rVV10 overbound 14 measured adatoms by a mean 12% of their bonds (0.41 eV), and RPBE erred by 5%. Against nine measured enthalpies of reactions among main-group gases, the bare electronic energies were off by a mean 2% (0.16 eV) in r²SCAN+rVV10, 8% in RPBE, 5% in rev-vdW-DF2 and 2% in HSE06. Against four of tungsten's fluorides, which also lack spin–orbit coupling, r²SCAN+rVV10 overbound by a mean 7% (0.9 eV). Removal energies haven't been checked against measurements, and aren't etch rates. They can jump by several eV between coverages, with how well the hole heals. Of about 1,600 whose remaining atoms another calculation also reached, a fifth were over 10% lower with the rest in its lowest known form. RPBE's removal energies can be far below the others'. In one test each on Si, TiN and HfO₂, relaxing the slabs in RPBE at its own volume raised them by 1, 5 and 19% (up to 0.65 eV), which closed under a fifth of that difference. A second search, twice as hard and from another seed, ended over 0.05 eV a cell above or below the first in 3 of 78 plain overlayers, and in 33 of 76 rebuilt layers. Those 33 differed by a median 3% of the mean reaction energy (0.04 eV), and four by over 10%. On the same structures and one k-point, VASP differed from our DFT code by a mean 0.7% in both 173 reaction energies (0.01 eV) and 100 removal energies (0.03 eV).", "lowest_structure_in_r²SCAN+rVV10": "The added atoms lie on the surface, and break none of its back bonds.", "reaction_energies_eV (negative is downhill)": [{"reaction": "1/2 F₂(g) → F(surface)", "mean_from_the_starting_surface": {"r²SCAN+rVV10": -5.56, "RPBE": -5.01, "rev-vdW-DF2": -5.17}, "methods_on_its_sign": "they agree"}, {"reaction": "F(g) → F(surface)", "mean_from_the_starting_surface": {"r²SCAN+rVV10": -6.42, "RPBE": -5.98, "rev-vdW-DF2": -6.34}, "methods_on_its_sign": "they agree"}, {"reaction": "HF(g) → F(surface) + 1/2 H₂(g)", "mean_from_the_starting_surface": {"r²SCAN+rVV10": -2.75, "RPBE": -2.31, "rev-vdW-DF2": -2.45}, "methods_on_its_sign": "they agree"}], "taking_off_an_atom": {"about": "The energy to take one atom of the surface into the gas, alone or with ligands from within 5 Å. PET-MAD-S ranked up to 12 unlike atoms that have enough within that reach, mostly with only their own and the nearest others, and DFT relaxed what the easiest of those left behind. That had no further search, so each value is an upper bound on its reaction's energy in this cell. A lone atom was taken from a modified site. Bonds and moves are net changes, since a like atom can drop into the hole. Only these products were tried.", "from_this_surface": [{"leaves_as": "HfF(g)", "its_unpaired_electrons_in_r²SCAN+rVV10": 1, "energy_eV": {"r²SCAN+rVV10": 8.13, "RPBE": 6.77, "rev-vdW-DF2": 7.86}, "methods_on_the_sign": "they agree", "bonds_cut": {"Hf–N": 5}, "its_ligands": "It had 1 of its 1 ligand already.", "atoms_tried": 2, "largest_move_of_the_rest_Å": 0.13}], "from_the_starting_surface": [{"leaves_as": "Hf(g)", "its_unpaired_electrons_in_r²SCAN+rVV10": 2, "energy_eV": {"r²SCAN+rVV10": 8.68, "RPBE": 7.59, "rev-vdW-DF2": 8.72}, "methods_on_the_sign": "they agree", "bonds_cut": {"Hf–N": 5}, "atoms_tried": 1, "largest_move_of_the_rest_Å": 0.16}]}, "the_modified_layer": {"about": "All in r²SCAN+rVV10, as means over each group. For the surface's own atoms, two numbers are the values before and after the modification. Bonds are judged by distance. A back bond joins two of the starting surface's atoms, other than H and terminal groups, and counts as broken once it's 25% longer or another atom has gone into it. ICOHP (more negative for a stronger covalent bond, and not a bond energy) and the bond order ICOBI come from our DFT code's own, still provisional projection, and compare only between bonds of the same elements. Bader's charges are left out where their basins are in doubt. Löwdin's depend on the projection, and show only trends.", "added_atoms": [{"atoms": "1 F, bonded to 1 Hf", "height_over_those_Å": 1.94, "Bader_charge_e": -0.76, "Löwdin_charge_e": -0.48, "F–Hf": {"length_Å": 1.943, "ICOHP_eV": -6.76, "ICOBI": 0.77}}], "lowest_and_highest_added_atom_over_the_starting_top_Å": [2.07, 2.07], "mean_distance_to_the_nearest_like_added_atom_Å": {"F": 9.03}, "the_surface's_atoms": [{"atoms": "1 Hf, bonded to 1 F of the added atoms", "rise_Å": 0.28, "Bader_charge_e": [2.04, 2.4], "change_of_Löwdin_charge_e": 0.3, "back_bonds_an_atom": {"before": 5.0, "kept": 5.0}, "kept_back_bonds": {"to": "N", "length_Å": [2.238, 2.288], "ICOHP_eV": [-4.08, -3.66], "ICOBI": [0.586, 0.502]}}], "broken_back_bonds_in_the_cell": 0}, "levels_eV": {"work_function_before_and_after": {"r²SCAN+rVV10": [2.45, 2.98], "RPBE": [2.22, 2.82], "rev-vdW-DF2": [2.84, 3.39]}, "its_change": {"r²SCAN+rVV10": 0.53, "RPBE": 0.6, "rev-vdW-DF2": 0.55}}, "other_structures": {"others_that_r²SCAN+rVV10_relaxed_to_within_0.01_to_0.2_eV_a_cell": 0}, "structure": {"about": "Relaxed in r²SCAN+rVV10, in Cartesian Å, and without its 32 deepest atoms.", "cell": [[9.03, 0.0, 0.0], [0.0, 9.03, 0.0], [0.0, 0.0, 26.0]], "added": ["F 6.77 2.26 10.91"], "others": ["Hf 6.77 2.26 8.97", "N 2.26 0.01 8.85", "N 9.02 6.77 8.85", "N 4.52 6.77 8.85", "N 2.26 4.51 8.85", "N 6.77 9.03 8.78", "N 4.51 2.26 8.78", "N 6.77 4.52 8.78", "N 0.00 2.26 8.78", "Hf 2.26 2.26 8.68", "Hf 6.77 6.77 8.68", "Hf 2.26 6.77 8.68", "Hf 0.01 4.53 8.68", "Hf 0.01 9.02 8.68", "Hf 4.50 4.53 8.68", "Hf 4.50 9.02 8.68", "N 6.77 2.26 6.60", "N 2.26 2.26 6.56", "N 6.77 6.77 6.56", "N 9.03 4.51 6.55", "N 4.52 4.51 6.55", "N 9.03 0.00 6.55", "N 4.52 0.00 6.55", "N 2.26 6.77 6.53", "Hf 9.03 6.77 6.51", "Hf 4.52 6.77 6.51", "Hf 2.26 0.00 6.51", "Hf 2.26 4.51 6.51", "Hf 6.77 0.02 6.50", "Hf 6.77 4.49 6.50", "Hf 9.01 2.26 6.50", "Hf 4.54 2.26 6.50"]}, "run_times": ["r²SCAN+rVV10 relaxation of the starting surface in our DFT code, with other functionals' single points (64 atoms): 7,246 s on 16 vCPUs (Intel Xeon).", "r²SCAN+rVV10 relaxations of a gas in our DFT code, with other functionals' single points, 6 runs (1 to 2 atoms): 29 to 2,175 s each on 8 vCPUs (AMD EPYC, AMD EPYC 9755, Intel Xeon).", "relaxations with the treatment undone, on the learned potential PET-MAD-S (1.6): 21 s on 32 vCPUs (AMD EPYC 9755).", "r²SCAN+rVV10 relaxations of the surfaces that products leave behind, in our DFT code, with other functionals' single points, 2 runs (63 atoms): 1,203 to 1,274 s each on 32 vCPUs (AMD EPYC).", "basin hopping on the learned potentials PET-MAD-XS and PET-MAD-S (1.6), 2 runs (65 atoms): 460 to 677 s each on 16 vCPUs (AMD EPYC).", "r²SCAN+rVV10 relaxations of a coverage's candidates in our DFT code, with other functionals' single points (65 atoms): 1,156 s on 32 vCPUs (AMD EPYC).", "relaxations with a learned potential, and not DFT, 3 runs (65 atoms): 1 s each on one shared H100.", "a look for atoms to remove, on the learned potential PET-MAD-S (1.6): 12 s on 32 vCPUs (AMD EPYC 9755)."]}